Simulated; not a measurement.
{"step": "Ti(N(CH3)2)2(NH2)* → Ti(HN(CH3)2)(N(CH3)2)(NH)*", "face": "TiN(100)", "about": "Part of a network of reactions for the thermal atomic layer deposition of TiN on itself. The slab was cut from the crystal at rev-vdW-DF2's lattice (a = 4.230 Å), and is 6.4 Å thick, with its lowest 50% of atoms held and N and Ti outermost. In rev-vdW-DF2 it had the lowest surface energy of 6 endings with the film's own formula, of 6 low-index faces that aren't polar, each in its smallest cell. In rev-vdW-DF2's tests of this slab with Cl, CO and an adatom, a finer k-mesh than the energies' moved an energy of adsorption by up to 0.03 eV (1.4%), a wider cell (where the site was the same) by 0.010 eV (0.5%), and more held layers by 0.12 eV (6.2%), where the percentages are of those energies' mean size. Its low work function can bring the program's warning of density in the vacuum, but 7.5 Å more vacuum moved the energies of NH₃, NH₂ and Br by under 0.001 eV (0.1% of their binding). Vibrations are taken on a rigid slab, so by the reduced mass the stretch of a bond to one of its N, other than H's, can be a quarter or more too low.", "method": "Plane-wave PAW DFT in our DFT code. rev-vdW-DF2 made the structures and vibrations, from starts that learned potentials proposed, and r²SCAN+rVV10, optB88-vdW and RPBE are single points on those structures. optB88-vdW is close kin to rev-vdW-DF2, so their agreement shows little, and RPBE has no dispersion, so it binds large fragments too weakly. A star marks what is adsorbed. Each fragment is alone in its cell on a clean face, where a film that grows is crowded and rough. Energies are electronic, with no zero-point energy unless they say so. The slab is Ti48N48, with its lowest 48 atoms held, in a cell of 1.07 nm² by 25 Å, with a dipole correction. Its k-mesh is 2×2 shifted for structures and 3×3 for energies, which are extrapolated from a Gaussian smearing of 0.2 eV. Each energy had a search for lower electronic states. rev-vdW-DF2's also tested for a magnet, and the other methods have spin only where it found one. Wavenumbers are with the slab held still, so by the reduced mass the stretch of a bond to one of its atoms is too low, by up to about half where that atom is much the lighter. Reactants and products are each at their lowest found, and apart, from runs that aren't among those timed here. Atoms count as bonded within 1.22 times the sum of their covalent radii plus 0.1 Å, and hollows of different stacking aren't told apart.", "search": "The learned potential PET-MAD began 18 scans and 40 guesses with the bonds half made, and refined the lowest, which it also tried at 24 other places. Another learned potential climbed from 32 copies of the lowest tops. DFT tried 2 of the lowest paths, and a lower one may exist. Moves between sites and conformers are taken to be faster than the step. One calculator jumped between all these structures, which is the likely cause of any warning on its trajectory's energy.", "known_errors": ["Against 15 barriers of small molecules on Ru, Rh, Ir and NiAl, derived from measurements (three are those of functionals that match molecular beams, one of them RPBE), the mean absolute error was 0.41 eV (46% of the mean size) in rev-vdW-DF2, 0.50 (55%) in r²SCAN+rVV10, 0.35 (39%) in optB88-vdW and 0.16 (18%) in RPBE. On average rev-vdW-DF2 put the 7 from the gas 0.56 eV (77%) too low, the 5 splittings on the surface 0.29 eV (31%) too low and the 3 recombinations 0.28 eV (22%) too high. In rev-vdW-DF2, 29 differences between them of over 0.2 eV (0.87 on average) were 58% off, and 86% had the right sign. So rev-vdW-DF2 missed our pass mark (0.2 eV and 25%, with differences under 50% off and 85% right in sign). RPBE met it. Trends between faces are barely tested. No measured case had a halogen, a precursor or a large ligand, or was on Mo or a silicide.", "In all 26 whole reactions that were checked against tabulated enthalpies (of metal halides, carbonyls and RuO₄), all four methods put the way from the gaseous precursor to the film too far uphill, by a mean 1.6 to 1.9 eV a molecule (47% to 57% of the mean size). Their spread doesn't show this error, and how it's shared among the steps is unknown.", "A random 162 steps were searched again on PET-MAD alone, about three times as hard and from another seed. In rev-vdW-DF2 its top was over 0.1 eV lower (about 14% of a typical barrier) in 24, and that much higher in 11. Only 10 of the lower ones were converged saddles that lead to the products, and those were at most 0.5 eV lower.", "As a test of the program alone, VASP made r²SCAN+rVV10 single points on the same structures for 1099 steps of smaller fragments without spin. Its barriers differed from our DFT code's by a mean 0.004 eV (0.6% of their mean size), and by at most 0.03."], "outcome": "The top is a saddle that was converged on DFT's forces, with a negative curvature along its mode. DFT relaxations from its two sides gave the structures before and after it. Those could stop at 0.05 eV/Å, so either may be a shelf and no true minimum.", "top_above_the_reactants_eV": {"rev-vdW-DF2": 1.47, "r²SCAN+rVV10": 1.43, "optB88-vdW": 1.49, "RPBE": 1.12, "range": "0.37 eV, 27% of their mean size (0.06 eV without RPBE)"}, "reaction_energy_eV": {"rev-vdW-DF2": 0.75, "r²SCAN+rVV10": 0.87, "optB88-vdW": 0.79, "RPBE": 0.5, "range": "0.37 eV, 51% of their mean size (0.12 eV without RPBE)", "signs": "agree"}, "rates": {"about": "By transition-state theory, at kT/h over the highest in free energy of the top and the two sides, with no tunnelling, diffusion or count of equivalent paths. Where two fragments meet, a constant is per site, and is to be multiplied by both coverages. The adsorbate's atoms vibrate harmonically on a rigid slab, with imaginary modes and those under 50 cm⁻¹ raised to that, which understates the entropy of what is loosely bound.", "°C": [200, 300, 400], "forward": {"rev-vdW-DF2_zero_point_change_to_the_top_eV": -0.12, "rev-vdW-DF2_prefactor_over_the_top_at_300_°C_per_s": "1.1e+13", "log10_rate_constant_per_s": {"rev-vdW-DF2": [-1.4, 1.2, 2.9], "r²SCAN+rVV10": [-1.0, 1.5, 3.3], "optB88-vdW": [-1.7, 0.9, 2.7], "RPBE": [2.3, 4.2, 5.6], "range": [4.0, 3.3, 2.9], "range_without_RPBE": [0.7, 0.6, 0.6]}}, "backward": {"rev-vdW-DF2_zero_point_change_to_the_top_eV": -0.15, "rev-vdW-DF2_prefactor_over_the_top_at_300_°C_per_s": "2.2e+12", "log10_rate_constant_per_s": {"rev-vdW-DF2": [6.3, 7.4, 8.1], "r²SCAN+rVV10": [7.9, 8.7, 9.3], "optB88-vdW": [6.3, 7.4, 8.2], "RPBE": [7.2, 8.2, 8.8], "range": [1.6, 1.3, 1.2], "range_without_RPBE": [1.6, 1.3, 1.2]}}}, "in_rev-vdW-DF2": {"apart": {"Ti(N(CH3)2)2(NH2)*": "Ti to 1 N and 4 Ti; N to 1 Ti (×3)", "Ti(HN(CH3)2)(N(CH3)2)(NH)*": "Ti to 1 N and 4 Ti; N to 1 Ti (×2)"}, "along_the_path": {"before": {"eV_against_the_top_on_the_structures_mesh": -1.18, "parting_N20–H21_Å": 1.02, "forming_N15–H21_Å": 2.9, "bonded": "Ti to 1 N and 3 Ti; N to 1 Ti (×2)"}, "top": {"eV_against_the_top_on_the_structures_mesh": 0.0, "parting_N20–H21_Å": 1.33, "forming_N15–H21_Å": 1.33, "bonded": "Ti to 1 N and 4 Ti; N to 1 Ti (×2)"}, "after": {"eV_against_the_top_on_the_structures_mesh": -0.62, "parting_N20–H21_Å": 2.46, "forming_N15–H21_Å": 1.03, "bonded": "Ti to 1 N and 4 Ti; N to 1 Ti (×2)"}}, "at_the_top": {"bonds_to_the_slab_Å": {"Ti1–N(s)": [1.96], "Ti1–Ti(s)": [2.78, 2.93, 2.93, 3.3], "N6–Ti(s)": [2.3], "N20–Ti(s)": [2.08]}, "own_bonds_Å": {"Ti1–N6": 2.06, "C2–N6": 1.46, "N6–C7": 1.47, "Ti1–N15": 2.14, "C11–N15": 1.45, "N15–C16": 1.46, "Ti1–N20": 1.99, "Ti1–H21": 2.0, "N15–H21": 1.33, "N20–H21": 1.33}, "bader_charge_e": -0.25, "bader_charges_e": {"Ti1": 1.53, "C2": 0.33, "N6": -1.17, "C7": 0.3, "C11": 0.35, "N15": -1.13, "C16": 0.33, "N20": -1.36}, "work_function_eV": {"clean": 3.17, "with_it": 3.0}, "d_band_centre_of_the_bonded_atoms_when_clean_eV": 0.79, "moment_of_the_cell_μB": 0.19, "largest_move_of_a_slab_atom_Å": 0.24, "wavenumbers_cm-1": "1469i 64 72 85 86 102 128 134 141 169 182 212 223 233 247 258 274 282 310 333 394 438 466 502 524 601 659 901 917 1029 1036 1057 1062 1107 1113 1117 1146 1206 1220 1371 1382 1396 1407 1408 1411 1419 1421 1432 1439 1449 1453 1463 1639 2807 2826 2847 2858 2878 2882 2895 2901 2929 2972 2982 3003 3412", "structure_Å": "Ti1 0.00 0.00 1.94; C2 2.14 2.07 2.90; H3 2.05 2.00 4.00; H4 3.18 2.42 2.68; H5 1.44 2.83 2.52; N6 1.89 0.77 2.27; C7 2.76 -0.24 2.87; H8 3.83 -0.06 2.59; H9 2.71 -0.21 3.98; H10 2.49 -1.25 2.53; C11 -0.33 -2.87 3.54; H12 -1.03 -3.30 4.28; H13 0.69 -3.22 3.81; H14 -0.57 -3.30 2.55; N15 -0.41 -1.43 3.48; C16 -0.21 -0.80 4.78; H17 -0.97 -1.12 5.53; H18 0.79 -1.04 5.21; H19 -0.28 0.30 4.70; N20 -1.98 0.06 2.13; H21 -1.50 -0.89 2.93; H22 -2.62 0.68 2.63; Ti(s) -2.25 -0.09 0.08; Ti(s) -0.55 2.50 -0.14; Ti(s) 2.03 0.78 -0.03; Ti(s) 0.31 -1.84 -0.11; N(s) -0.10 0.33 0.02"}}, "run_times": ["a search for a fragment's poses with the learned potential PET-MAD (118 atoms): 749 s on 16 vCPUs (AMD EPYC).", "a search for a step's saddles with the learned potential PET-MAD (118 atoms): 697 s on 16 vCPUs (AMD EPYC).", "rev-vdW-DF2 search for a saddle and its ends in our DFT code, with the learned potential PET-MAD choosing the steps (118 atoms): 1,510 s on 16 vCPUs (AMD EPYC).", "rev-vdW-DF2 relaxation of a slab in our DFT code (96 atoms): 72 s on 16 vCPUs (Intel Xeon).", "rev-vdW-DF2 single point on a slab in our DFT code, with a search for lower electronic states, 2 runs (96 atoms): 53 to 339 s each on 16 vCPUs (AMD EPYC, Intel Xeon).", "r²SCAN+rVV10 single point on a slab in our DFT code, with a search for lower electronic states (96 atoms): 141 s on 16 vCPUs (AMD EPYC).", "optB88-vdW single point on a slab in our DFT code, with a search for lower electronic states (96 atoms): 53 s on 16 vCPUs (AMD EPYC).", "RPBE single point on a slab in our DFT code, with a search for lower electronic states (96 atoms): 125 s on 16 vCPUs (Intel Xeon).", "searches for saddles and their ends with a learned potential, and not DFT (118 atoms): 21 s on one shared H100.", "rev-vdW-DF2 single point on a slab in our DFT code, with a search for lower electronic states (118 atoms): 835 s on 32 vCPUs (Intel Xeon).", "r²SCAN+rVV10 single point on a slab in our DFT code, with a search for lower electronic states (118 atoms): 1,366 s on 32 vCPUs (Intel Xeon).", "optB88-vdW single point on a slab in our DFT code, with a search for lower electronic states (118 atoms): 514 s on 32 vCPUs (Intel Xeon).", "RPBE single point on a slab in our DFT code, with a search for lower electronic states (118 atoms): 339 s on 32 vCPUs (Intel Xeon).", "rev-vdW-DF2 force constants of an adsorbate by finite differences in our DFT code, 4 runs (118 atoms): 931 to 1,895 s each on 16 vCPUs (AMD EPYC, Intel Xeon)."]}